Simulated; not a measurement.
{"formula": "Pb3Bi2S6", "space_group": "Cmcm", "property": "the elastic constants, and the bulk, shear and Young's moduli", "method": {"name": "small strains, starting from the crystal as relaxed in PBEsol", "program": "our DFT code", "run_in": "PBEsol", "as_run": ["Our DFT code strained the relaxed crystal, in PBEsol."], "by_quantity": ["elastic constant C₁₁, elastic constant C₁₂, elastic constant C₁₃, elastic constant C₃₃, elastic constant C₄₄, elastic constant C₆₆: PBEsol; from a calculation that gave no moduli"], "in_general": "The cell is strained slightly along each independent direction, its atoms are relaxed, and the elastic constants are read from the stresses, in the ground state's own method and magnetic order. The moduli are Hill's means for a dense polycrystal at 0 K. They say how a perfect crystal gives at first, and nothing of when it yields or breaks. Our DFT code, VASP or ABINIT gives the forces and stresses, and our own scripts fit the constants to them. Outside our DFT code they also relax the atoms, and they correct VASP's stress for its cutoff.", "caveats": ["The real crystal has Pb and Bi mixed almost equally on two sites. This is an ordered model of it, with Bi on the one that it seems to prefer."]}, "notes": ["Our DFT code strained the relaxed crystal, in PBEsol."], "values": {"bulk_modulus_in_GPa": null, "shear_modulus_in_GPa": null, "Young's_modulus_in_GPa": null}, "structure": {"cell": {"a": 4.06, "b": 13.353, "c": 20.535}, "sites": [["Pb", "4c", 0, 0.1756, 0.25], ["Bi", "8f", 0, 0.0851, 0.6339], ["Pb", "8f", 0, 0.3576, 0.5457], ["S", "4a", 0, 0, 0], ["S", "4c", 0, 0.8236, 0.25], ["S", "8f", 0, 0.2755, 0.1016], ["S", "8f", 0, 0.4501, 0.6656]], "relaxed_in": "PBEsol", "starting_structure": "a guess, made by exchanging Pb and Bi on two sites of an entry of the Crystallography Open Database"}, "notes_on_the_results": {"notes": ["Elastic constants in GPa (atoms relaxed under strains of about 1%, x along a and y in the plane of a and b): C₁₁ = 99.4, C₁₂ = 44.5, C₁₃ = 35.0, C₂₂ = 75.2, C₂₃ = 39.8, C₃₃ = 94.4, C₄₄ = −3.9, C₅₅ = 20.8, C₆₆ = 40.6.", "The crystal is mechanically unstable, and has no moduli: the strain ε₄ lowers its energy."], "on_the_method": {"caveats": ["The crystal is mechanically unstable, and has no moduli: the strain ε₄ lowers its energy."]}}, "run_times": {"this_calculation": ["Our DFT code, PBEsol relaxation in a fixed cell for the elastic constants, 7 runs (22 atoms, 90 k-points): from 30 s (6 steps) to 86 s (7 steps) on 16 vCPUs, summing to 5.5 min.", "Our DFT code, PBEsol single point for the elastic constants (22 atoms, 90 k-points): 22 s on 4 vCPUs (AMD EPYC).", "Together these used 89 vCPU-minutes."]}}